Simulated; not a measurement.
{"capacitor": "A film of wurtzite AlN (0001), 8 cation planes thick, at the polar bulk's lattice, between MoSi₂(110) electrodes", "model": "It's a periodic stack at 0 K, which starts as one domain with abrupt, coherent interfaces, though the search may move their outermost anions. One slab of the electrode joins the film's top to the next image's bottom, which shorts the capacitor. The cell's area is 74.9 Å², each plane has 9 of the film's cations, and the electrodes are strained onto it. Unless a change is named, the film starts stoichiometric, in whole bilayers. Polarisation is counted from the flat, layered form's, so it points to the metal-polar face.", "method": "Plane-wave PAW DFT in VASP 6.6.1 at 520 eV, with 2 irreducible k-points, Gaussian smearing of 0.15 eV and no spin. For each face the learned potential PET-MAD proposed structures, from a basin-hopping search of the registry and the outermost atoms' places, at one orientation of the electrode. Where it found several low ones, they were ranked by three DFT steps each, in a film of 6 cation planes whose middle was held as in the bulk. The whole stack's atoms and its third cell vector were then relaxed in r²SCAN+rVV10, with PET-MAD proposing the steps. Every other method is a single point on that structure. A barrier is the distance from the Fermi level to the film's band edge, extrapolated to its outermost cations along the straight line of the electrostatic potential at its middle's atoms, whose slope is the field. In a polar (001) fluorite that line is fitted with a tail from each face, which falls to 31% a plane, so its field is the one that the middle would have without the faces' distortions. r²SCAN+rVV10's edges are those of a crystal that repeats the film's middle, on a Γ-centred mesh and without spin–orbit coupling. Each other method's edges are those, moved by its difference from r²SCAN+rVV10 in the bulk. r²SCAN+rVV10, PBEsol, LDA and RPBE, whose gaps are too small, are each self-consistent in the whole stack, as is TASK, whose gap is wider. The values with HSE06's edges keep r²SCAN+rVV10's potential and Fermi level in the stack. The polarisation is the Berry phase of the crystal that repeats the middle, and the displacement field adds the electrons' response to the film's field, by PBEsol's optical permittivity. A layer's offset is null where it lacks a fifth or more of the bulk's anions. A contact is a pair within 1.2 times the sum of its covalent radii, and isn't a bond where anions lie between two metals.", "known_errors": "These ideal interfaces miss our marks against measured ones, which are rough, oxidised and full of defects. Our 52 barriers with HSE06's edges are a mean of 0.6 eV (28%) off, counting three that we couldn't calculate as wholly wrong, and their changes between electrodes 0.47 eV (94%), with 71% of signs right. In GaN the Fermi level always came out too near the valence band, by up to 1.2 eV. In our own tests, HSE06 in the whole stack differed from its edges alone by a mean of 0.15 eV, and by up to 0.7 (25%). An electrode twice as thick moved two stacks' barriers by up to 0.07 eV (3%), and Quantum ESPRESSO matched VASP's PBEsol barriers to a mean of 0.01 eV (under 1%). The barriers' changes on switching also miss our mark. Eight are a mean of 0.7 eV (130%) from measured ones, which is worse than guessing no change. SrRuO₃'s screening length on BaTiO₃ is 2.1 and 3.4 times two measured ones. An electrode twice as thick moved two stacks' changes by 0.05 eV (14 and 10%). Faces of nearly the same energy can have very different barriers, and the search can miss a lower one. Between HfO₂, Hf₀.₅Zr₀.₅O₂ and ZrO₂ on one electrode, beyond the usual shift between those films, 30% of the barriers differed by over 0.25 eV (14% of their mean), and the worst by 2.5 eV, which can reverse the change on switching. So such a difference may come from the face that was found, and not from the film or electrode.", "numerical_checks": "The relaxation took 7 DFT points, and left a largest force of 0.016 eV/Å. A single point with spin ended with no moment over 0.05 µB. A finer k-mesh moves PBEsol's barriers by up to 0.029 eV (0.7% of its gap), and the voltage across the film from -0.047 to -0.046 V (by 4%).", "the_film's_bulk": {"lattice": "stress-free", "atoms_in_its_cell": 4, "that_cell's_r²SCAN+rVV10_edges_A": [3.101, 3.101, 4.968], "angles_deg": [90.0, 90.0, 120.0], "gaps_eV": {"r²SCAN+rVV10": 4.93, "PBEsol": 4.22, "LDA": 4.32, "RPBE": 4.34, "TASK": 6.01, "HSE06": 5.67}, "the_polar_phase's_r²SCAN+rVV10_polarisation_across_the_film_uC_per_cm2": 135.2, "its_PBEsol_optical_permittivity": 4.7}, "the_electrodes": {"crystal": "tetragonal MoSi₂", "face": "MoSi₂(110)", "r²SCAN+rVV10_bulk_a_b_c_A": [3.198, 3.198, 7.811], "principal_strains_to_fit_the_film_percent": [3.1, 2.8], "atomic_planes": 5, "atoms_in_its_first_plane": {"Mo": 4, "Si": 8}}, "on_switching": {"about": "The downward state is the upward one inverted. Each polarity has its own lowest interfaces, so these include any change in their bonding or registry, which a real electrode may not follow. The effective screening length is ε₀ times the barrier's change over the displacement field's, and is negative where that bonding outweighs the imperfect screening.", "either_electrode": {"electron_barrier_with_the_polarisation_pointing_away_less_towards_it_eV": {"r²SCAN+rVV10": 0.07, "PBEsol": 0.05, "LDA": 0.06, "RPBE": 0.05, "TASK": 0.09, "the_methods_agree_in_sign": "too close to tell", "PBEsol_on_a_finer_k-mesh": 0.05}, "r²SCAN+rVV10_effective_screening_length_A": 0.002}}, "polarised_upwards": {"outcome": "It stays polar, with 100% of the bulk's polarisation across its middle.", "between_the_outermost_cation_planes_A": 17.43, "barriers_at_the_bottom_and_top_eV": {"HSE06's edges on r²SCAN+rVV10's line-up": {"for_electrons": [2.88, 2.81], "for_holes": [2.78, 2.86]}, "r²SCAN+rVV10": {"for_electrons": [2.79, 2.72], "for_holes": [2.13, 2.21]}, "PBEsol": {"for_electrons": [2.31, 2.26], "for_holes": [1.91, 1.96]}, "LDA": {"for_electrons": [2.4, 2.34], "for_holes": [1.92, 1.98]}, "RPBE": {"for_electrons": [2.4, 2.35], "for_holes": [1.93, 1.98]}, "TASK": {"for_electrons": [3.61, 3.51], "for_holes": [2.4, 2.49]}, "PBEsol_on_a_finer_k-mesh": {"for_electrons": [2.33, 2.29], "for_holes": [1.88, 1.93]}}, "upward_field_in_the_film_MV_per_cm": {"r²SCAN+rVV10": -0.4, "PBEsol": -0.3, "LDA": -0.4, "RPBE": -0.3, "TASK": -0.5}, "r²SCAN+rVV10_in_the_middle": {"upward_polarisation_of_its_structure_at_no_field_uC_per_cm2": 135.0, "upward_displacement_field_uC_per_cm2": 134.8, "strain_across_the_film_percent": 0.0}, "r²SCAN+rVV10_cation_planes_from_the_bottom": {"height_A": [0.0, 2.49, 4.97, 7.46, 9.94, 12.43, 14.91, 17.43], "cations'_offset_above_their_layer's_anions_A": [0.57, 0.59, 0.59, 0.59, 0.59, 0.59, 0.59, 0.62], "that_offset_in_the_bulk_A": [0.59, 0.59, 0.59, 0.59, 0.59, 0.59, 0.59, 0.59], "states_at_the_Fermi_level_per_eV_and_cation": [0.0039, 0.00032, 4.2e-05, 1e-05, 4.3e-05, 0.0006, 0.0063, 0.021], "cations'_mean_Bader_charge_e": [2.39, 2.4, 2.4, 2.4, 2.4, 2.4, 2.4, 2.26]}, "r²SCAN+rVV10_interfaces": {"bottom": {"outermost_cations_to_the_electrode's_first_plane_A": 2.74, "that_plane's_buckling_A": 1.41, "outermost_non-metals'_heights_beyond_those_cations_A": {"N": [0.33, 0.53, 0.54, 0.55, 0.56, 0.62, 0.62, 0.65, 0.7]}, "contacts_from_the_film_to_the_electrode": [{"pair": "N–Si", "per_nm2": 6.7, "shortest_and_mean_A": [1.8, 1.82]}, {"pair": "N–Mo", "per_nm2": 5.3, "shortest_and_mean_A": [2.37, 2.41]}, {"pair": "Al–Si", "per_nm2": 1.3, "shortest_and_mean_A": [2.78, 2.78]}, {"pair": "Al–Mo", "per_nm2": 6.7, "shortest_and_mean_A": [3.07, 3.21]}], "Bader_charge_of_the_electrode's_nearer_half_e_per_nm2": 5.36, "outermost_non-metals'_mean_Bader_charges_e": {"N": -2.29}, "search": "PET-MAD relaxed 192 structures, and DFT tried 4. In J/m² over the chosen one they had 0.06, 0.00, 0.05, 0.22 in r²SCAN+rVV10, roughly, and -0.05, 0.00, 0.02, 0.20 on PET-MAD."}, "top": {"outermost_cations_to_the_electrode's_first_plane_A": 2.49, "that_plane's_buckling_A": 0.32, "outermost_non-metals'_heights_beyond_those_cations_A": {"N": [-0.73, -0.64, -0.64, -0.61, -0.6, -0.6, -0.6, -0.57, -0.57]}, "contacts_from_the_film_to_the_electrode": [{"pair": "Al–Si", "per_nm2": 8.0, "shortest_and_mean_A": [2.47, 2.67]}, {"pair": "Al–Mo", "per_nm2": 9.3, "shortest_and_mean_A": [2.64, 2.91]}], "Bader_charge_of_the_electrode's_nearer_half_e_per_nm2": -5.01, "outermost_non-metals'_mean_Bader_charges_e": {"N": -2.39}, "search": "Of 192 structures relaxed on PET-MAD, no other was distinct and low enough to try in DFT."}}, "r²SCAN+rVV10_structure": {"formula": "Al72N72Mo20Si40", "cell_A": [[9.302, 0.0, 0.0], [-4.651, 8.056, 0.0], [3.089, 0.456, 31.735]], "only_these_atoms_are_printed": "those from 0.7 Å inside the outermost cations' planes to 3.7 Å outside", "atoms_x_y_z_A": "Si 3.16 6.25 -3.54; Si 1.89 2.80 -3.17; Si -0.26 1.62 -3.11; Mo 6.88 0.38 -2.95; Mo 4.04 4.07 -2.91; Mo 1.96 0.30 -2.90; Mo -0.28 4.15 -2.89; Si 4.45 0.54 -2.32; Si 6.50 3.95 -2.32; Si 5.30 6.23 -2.31; Si 1.05 6.27 -2.30; Si -1.52 6.23 -2.13; N 3.26 3.61 -0.70; N 7.72 0.84 -0.65; N 1.62 0.87 -0.62; N 0.05 3.58 -0.62; N 4.76 6.28 -0.56; N 1.54 6.21 -0.55; N 6.31 3.59 -0.54; N 4.65 0.87 -0.53; N -1.49 6.25 -0.33; Al 1.65 2.69 -0.16; Al 0.03 0.05 -0.08; Al 3.17 5.35 -0.07; Al -1.45 2.62 -0.06; Al 4.71 2.69 -0.03; Al 1.58 8.03 0.02; Al 3.09 0.02 0.11; Al 0.04 5.28 0.11; Al -3.05 5.35 0.15; N -1.50 2.67 16.79; N 0.05 5.35 16.79; N 1.63 8.02 16.82; N -3.07 5.37 16.83; N -1.51 8.02 16.83; N 4.71 2.68 16.83; N -4.60 8.05 16.86; N 3.14 5.35 16.86; Al 0.07 3.55 17.36; Al 1.63 0.94 17.41; Al 3.11 3.51 17.41; Al 1.58 6.24 17.43; Al 7.80 0.91 17.43; Al 4.68 6.26 17.43; Al -1.49 6.22 17.46; Al 6.28 3.57 17.46; Al 4.71 0.87 17.47; Si 2.78 2.00 19.76; Si 0.40 3.36 19.80; Mo 2.79 4.77 19.88; Si 0.37 6.07 19.88; Mo 0.38 0.60 19.88; Si 7.35 2.04 19.88; Si 5.11 3.32 19.93; Si -1.85 7.36 19.93; Si 5.09 6.03 20.00; Mo -1.93 4.71 20.00; Si 2.71 7.40 20.03; Mo 5.07 0.67 20.08"}}, "notes_on_the_results": {"doubts": ["In this stack, the bottom electrode's plane 1, counted from the film, rearranged, with atoms 0.9 Å (rms) from its crystal's sites."]}, "run_times": ["r²SCAN+rVV10 relaxation of the film's bulk crystal in VASP (4 atoms): 126 s on 32 vCPUs (AMD EPYC).", "r²SCAN+rVV10, PBEsol, LDA, RPBE, TASK band edges of the film's bulk crystal in VASP (4 atoms): 22 s on 32 vCPUs (AMD EPYC).", "HSE06 band edges of the film's bulk crystal in VASP (4 atoms): 49 s on 32 vCPUs (AMD EPYC).", "r²SCAN+rVV10 Berry phases and PBEsol optical permittivity of the film's bulk crystal in VASP (4 atoms): 206 s on 32 vCPUs (Intel Xeon).", "r²SCAN+rVV10 relaxation of an electrode's bulk crystal in VASP (6 atoms): 698 s on 16 vCPUs (AMD EPYC).", "search for an interface's structure with the learned potential PET-MAD, 2 runs (132 atoms): 439 to 641 s each on 32 vCPUs (AMD EPYC, Intel Xeon).", "first relaxation of a capacitor with the learned potential PET-MAD, 5 runs (168 to 204 atoms): 22 to 25 s each on 8 vCPUs (AMD EPYC, Intel Xeon).", "r²SCAN+rVV10 relaxation of a capacitor in VASP, with steps from PET-MAD, 5 runs (168 to 204 atoms): 1,047 to 2,375 s each on 32 vCPUs (AMD EPYC, Intel Xeon).", "r²SCAN+rVV10 single point of a capacitor in VASP, with Bader charges by critic2 (204 atoms): 706 s on 32 vCPUs (AMD EPYC).", "PBEsol, LDA, RPBE single points of a capacitor in VASP (204 atoms): 804 s on 32 vCPUs (AMD EPYC).", "PBEsol single point of a capacitor in VASP (204 atoms): 716 s on 32 vCPUs (AMD EPYC).", "r²SCAN+rVV10 single point of a capacitor with spin in VASP (204 atoms): 1,129 s on 32 vCPUs (AMD EPYC).", "TASK single point of a capacitor in VASP (204 atoms): 653 s on 32 vCPUs (Intel Xeon).", "r²SCAN+rVV10 band edges and Berry phase of a crystal that repeats the film's middle in VASP (4 atoms): 67 s on 32 vCPUs (AMD EPYC)."]}